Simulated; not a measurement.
{"material": "amorphous Sb₂₅Si₂₀Ge₁₃Se₄₂", "nominal_atomic_percent": {"Ge": 13.0, "Sb": 25.0, "Se": 42.0, "Si": 20.0}, "how_its_cells_were_made": "A learned potential (a NEP) cooled 6 melts of about 100 atoms (starting temperature 1200 K) at 0.7 K/ps, under 0.3 GPa, and another, PET-MAD, annealed them. VASP, in r²SCAN+rVV10 without spin, then relaxed each glass's atoms and volume at 0 K. The melts were cooled under a load, which was chosen to bring six trial glasses near their measured densities. So fast a quench leaves more disorder than a real glass has, and the composition may really crystallise or unmix.", "cells": 6, "density": {"method": "The volume that VASP's r²SCAN+rVV10 gave after the learned potential's quench.", "known_error": "It was about 4% under the measured density in 32 chalcogenide glasses and films.", "g_per_cm3": 4.38}, "thermal_conductivity": {"method": "Calculated by the harmonic theory of Allen and Feldman, in r²SCAN+rVV10 without spin, by our plane-wave PAW DFT code. That relaxed each cell's atoms again at its volume, to 0.003 eV/Å, and found its force constants by perturbation theory, at 300 eV and Γ. They were interpolated to 4×4×4 wavevectors, with the long-ranged forces of the Born charges. Those forces are left out in cells 1, 3 and 6, where the filled and empty levels at that k-point, which may be a defect's, lie within 0.5 eV, and the levels there are smeared by 0.05 eV. A mode's diffusivity sums its couplings to the others by the heat flux, and we gave that sum's delta function a Gaussian's standard deviation of 0.43 to 0.46 meV, which is four spacings of the lower half of the modes. The modes have Bose–Einstein statistics, and the structure is frozen at every temperature. Anharmonicity, the long free paths of sound waves, any electrons' heat and a film's interfaces are left out.", "known_error": "It usually reads low, and it failed its check on changes. For about 35 chalcogenide glasses and films at room temperature, it gave a median of about 0.75 of the measured value, and 0.6 to 1.15 for eight in ten. Most bulk selenides read about 0.7, as did Ge₂Sb₂Te₅, the best-measured film, while one laboratory's films and two Te-rich glasses mostly read high. It followed the changes among bulk Ge–Ga–Se glasses, but among like tellurides it did worse than assuming none. Other temperatures are unchecked, and many such glasses soften or crystallise below 600 K.", "numerical_tests": "In tests on about ten chalcogenide cells, another k-point moved the value at 300 K by up to 4%, and the recommended 500 eV by about 1% at most. Leaving out the Born charges' forces lowered it by 2 to 6%. VASP's force constants, with our own sum, gave 7% more in one cell. Twice the atoms moved GeSe₂'s by −1 ± 3%.", "at_300_k_w_per_m_k": 0.146, "its_standard_error_over_the_cells": 0.003, "by_cell_at_300_k_w_per_m_k": {"1": 0.147, "2": 0.139, "3": 0.155, "4": 0.137, "5": 0.146, "6": 0.154}, "thermal_diffusivity_at_300_k_mm2_per_s": 0.114, "by_temperature_w_per_m_k": {"100 K": 0.132, "150 K": 0.14, "200 K": 0.143, "250 K": 0.145, "300 K": 0.146, "400 K": 0.147, "500 K": 0.148, "600 K": 0.148}}, "minimum_thermal_conductivity": {"method": "Cahill and Pohl's formula, for comparison, with the speeds of sound from Voigt's averages of VASP's r²SCAN+rVV10 elastic constants. For those a learned potential proposed how the ions follow a strain.", "known_error": "It reads high. For about 35 chalcogenides, the value at 300 K was a median 1.3 times the measured one, and 1.1 to 2.1 for eight in ten. Such cells' Young's moduli average about 14% under the measured ones, so the speeds are probably a little low.", "longitudinal_and_transverse_speeds_km_per_s": [2.54, 1.4], "at_300_k_w_per_m_k": 0.3, "at_high_temperature_w_per_m_k": 0.31}, "thermodynamics": {"method": "Our harmonic sums over the same r²SCAN+rVV10 modes of our DFT code, at constant volume.", "known_error": "They weren't checked against measurements. They leave out anharmonicity, expansion, the glass transition and the configurational entropy.", "heat_capacity_j_per_g_k": {"100 K": 0.203, "150 K": 0.245, "200 K": 0.269, "250 K": 0.284, "300 K": 0.292, "400 K": 0.302, "500 K": 0.307, "600 K": 0.31}, "vibrational_entropy_at_300_k_j_per_k_and_mole_of_atoms": 38.1, "zero_point_energy_mev_per_atom": 32.2}, "vibrations": {"method": "Our sums over the same harmonic r²SCAN+rVV10 modes and Allen–Feldman diffusivities of our DFT code, with the cells pooled. A participation ratio is 1 where all atoms share a mode's energy equally.", "known_error": "They weren't checked against measurements. In four cells of various glasses, VASP's wavenumbers agreed within about 5 cm⁻¹ (root mean square). So small a cell describes the lowest band poorly, and overstates a localised mode's participation ratio.", "columns": ["per cent of the modes", "their mean diffusivity in mm²/s", "per cent of the conductivity at 300 K", "their mean participation ratio at Γ", "per cent of the infrared intensity at Γ, by the Born charges of cells 2, 4 and 5"], "by_wavenumber_per_cm": {"0 to 50": [13.3, 0.329, 41.3, 0.4, 0.9], "50 to 100": [24.6, 0.172, 39.8, 0.41, 3.4], "100 to 150": [16.7, 0.075, 11.5, 0.28, 5.2], "150 to 200": [13.3, 0.029, 3.5, 0.15, 7.4], "200 to 250": [10.5, 0.015, 1.4, 0.09, 8.3], "250 to 300": [2.6, 0.004, 0.1, 0.04, 3.0], "300 to 350": [3.7, 0.007, 0.2, 0.04, 7.8], "350 to 400": [5.2, 0.026, 1.0, 0.07, 34.4], "400 to 450": [6.4, 0.021, 0.9, 0.06, 20.8], "450 to 500": [3.3, 0.016, 0.3, 0.06, 8.2], "500 to 550": [0.4, 0.0, 0.0, 0.03, 0.6]}}, "dielectric_response": {"method": "Perturbation theory in r²SCAN+rVV10 by our DFT code, on one shifted k-point, with the ions' part from the harmonic modes at Γ. One soft mode can dominate that part in a cell, so these are medians over cells 2, 4 and 5.", "known_error": "These weren't checked against measurements, and defect levels in a quenched cell's gap can inflate them. In 99 chalcogenide cells the electronic constant was a median 6% above that of a method in VASP, and the static one 9%. In cell 5, the program warned that the k-points may be too few for this response.", "electronic_dielectric_constant": 9.65, "static_dielectric_constant": 12.8, "mean_born_charges_e": {"Ge": 1.02, "Sb": 0.41, "Se": -1.55, "Si": 1.95}}, "run_times": ["r²SCAN+rVV10 relaxation, perturbation theory and Allen–Feldman sums in our DFT code, 3 runs (98 to 102 atoms): 782 to 900 s each on 16 vCPUs (AMD EPYC).", "r²SCAN+rVV10 relaxation, perturbation theory with a field and Allen–Feldman sums in our DFT code, 3 runs (98 to 102 atoms): 773 to 1,062 s each on 16 vCPUs (AMD EPYC)."]}